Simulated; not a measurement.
{"series": "Ions by the loss of Br from CBr2X, in the gas", "what_changes": "the ligand X", "about": "These values are gathered from the members' own records, and the series may have further members that aren't given here. A pair of members is compared in the methods that have both. The methods disagree on it if two put it in opposite orders, each by more than any stated margin, and it's otherwise too close to tell if one is within that margin. Signs are counted likewise. A percentage is null where the mean size is within the margin. Agreement between methods doesn't show that they're right.", "quantities": [{"quantity": "the threshold at 0 K of dissociative attachment, with the electron on what is lost, in eV", "methods_and_checks": ["A threshold is the least energy that an electron has to bring for the parts at rest, with no barrier or resonance calculated, and a negative one means that the step gives out energy. Single points in PySCF, in a triple-zeta basis with diffuse functions (quadruple zeta for CCSD(T)), on ωB97X-D3(BJ) structures, with a shared spin–orbit shift and, unless the value is vertical, zero-point energy. A member may never have been made. Each ion has the lowest form that any start reached. Other isomers weren't searched for, and may lie lower. Thresholds of attachment aren't checked against measurements."], "members": [{"member": "e⁻ + CHBr2 → CHBr + Br⁻ (X = H)", "note": "The methods disagree on the spin of CHBr: the triplet is lower in PBE0-D3(BJ), by up to 0.05 eV. The relaxed CHBr is taken as the singlet in every method. In the reference determinant of CCSD(T), CHBr is a mixture of spins (⟨S²⟩ is 0.43, against 0.00 for a pure singlet), which makes CCSD(T) less sure.", "ωB97M-V": -0.33, "PBE0-D3(BJ)": 0.02, "r²SCAN-D4": -0.17, "B2GP-PLYP-D3(BJ)": -0.19, "CCSD(T)": -0.32}, {"member": "e⁻ + CFBr2 → CFBr + Br⁻ (X = F)", "ωB97M-V": -1.43, "PBE0-D3(BJ)": -1.08, "r²SCAN-D4": -1.13, "B2GP-PLYP-D3(BJ)": -1.27, "CCSD(T)": -1.43}, {"member": "e⁻ + CClBr2 → CClBr + Br⁻ (X = Cl)", "ωB97M-V": -1.06, "PBE0-D3(BJ)": -0.77, "r²SCAN-D4": -0.87, "B2GP-PLYP-D3(BJ)": -0.92, "CCSD(T)": -1.1}, {"member": "e⁻ + CBr3 → CBr2 + Br⁻ (X = Br)", "ωB97M-V": -1.0, "PBE0-D3(BJ)": -0.74, "r²SCAN-D4": -0.85, "B2GP-PLYP-D3(BJ)": -0.87, "CCSD(T)": -1.04}, {"member": "e⁻ + CBr2I → CBrI + Br⁻ (X = I)", "ωB97M-V": -0.87, "PBE0-D3(BJ)": -0.66, "r²SCAN-D4": -0.8, "B2GP-PLYP-D3(BJ)": -0.78, "CCSD(T)": -0.96}], "agreement": {"margin": 0.05, "all methods": {"on_each_member's_sign": {"agree": 4, "disagree": 0, "too_close_to_tell": 1}, "on_each_pair's_order": {"agree": 8, "disagree": 0, "too_close_to_tell": 2}}, "PBE0-D3(BJ) against ωB97M-V": {"on_each_member's_sign": {"agree": 4, "disagree": 0, "too_close_to_tell": 1}, "on_each_pair's_order": {"agree": 9, "disagree": 0, "too_close_to_tell": 1}, "mean_difference": 0.292, "mean_absolute_difference_as_percent_of_the_mean_size": 31.1, "mean_absolute_difference_in_changes_between_members_as_percent_of_their_mean_size": 15.5}, "r²SCAN-D4 against ωB97M-V": {"on_each_member's_sign": {"agree": 5, "disagree": 0}, "on_each_pair's_order": {"agree": 8, "disagree": 0, "too_close_to_tell": 2}, "mean_difference": 0.174, "mean_absolute_difference_as_percent_of_the_mean_size": 18.6, "mean_absolute_difference_in_changes_between_members_as_percent_of_their_mean_size": 20.9}, "B2GP-PLYP-D3(BJ) against ωB97M-V": {"on_each_member's_sign": {"agree": 5, "disagree": 0}, "on_each_pair's_order": {"agree": 9, "disagree": 0, "too_close_to_tell": 1}, "mean_difference": 0.132, "mean_absolute_difference_as_percent_of_the_mean_size": 14.1, "mean_absolute_difference_in_changes_between_members_as_percent_of_their_mean_size": 6.3}, "CCSD(T) against ωB97M-V": {"on_each_member's_sign": {"agree": 5, "disagree": 0}, "on_each_pair's_order": {"agree": 10, "disagree": 0}, "mean_difference": -0.032, "mean_absolute_difference_as_percent_of_the_mean_size": 3.8, "mean_absolute_difference_in_changes_between_members_as_percent_of_their_mean_size": 10.0}}}, {"quantity": "the threshold at 0 K of dissociative ionisation, in eV", "methods_and_checks": ["A threshold is the least energy that an electron has to bring for the parts at rest, with no barrier or resonance calculated, and a negative one means that the step gives out energy. Single points in PySCF, in a triple-zeta basis with diffuse functions (quadruple zeta for CCSD(T)), on ωB97X-D3(BJ) structures, with a shared spin–orbit shift and, unless the value is vertical, zero-point energy. A member may never have been made. Each ion has the lowest form that any start reached. Other isomers weren't searched for, and may lie lower. The check that follows covers only the members that are marked as within it. On 16 measured thresholds of dissociative ionisation (of halomethanes, three hydrides and three carbonyls), ωB97M-V is off by a mean of 0.25 eV (2.1%), which passes the limit of 3% that was set beforehand, as do its trends."], "members": [{"member": "e⁻ + CHBr2 → CHBr⁺ + Br + 2 e⁻ (X = H)", "ωB97M-V": 11.9, "PBE0-D3(BJ)": 12.11, "r²SCAN-D4": 12.09, "B2GP-PLYP-D3(BJ)": 11.88, "CCSD(T)": 11.88}, {"member": "e⁻ + CFBr2 → CFBr⁺ + Br + 2 e⁻ (X = F)", "ωB97M-V": 11.64, "PBE0-D3(BJ)": 11.82, "r²SCAN-D4": 11.78, "B2GP-PLYP-D3(BJ)": 11.67, "CCSD(T)": 11.7}, {"member": "e⁻ + CClBr2 → CClBr⁺ + Br + 2 e⁻ (X = Cl)", "ωB97M-V": 11.15, "PBE0-D3(BJ)": 11.28, "r²SCAN-D4": 11.19, "B2GP-PLYP-D3(BJ)": 11.14, "CCSD(T)": 11.19}, {"member": "e⁻ + CBr3 → CBr2⁺ + Br + 2 e⁻ (X = Br)", "ωB97M-V": 11.04, "PBE0-D3(BJ)": 11.15, "r²SCAN-D4": 11.05, "B2GP-PLYP-D3(BJ)": 11.01, "CCSD(T)": 11.06}, {"member": "e⁻ + CBr2I → CBrI⁺ + Br + 2 e⁻ (X = I)", "ωB97M-V": 10.82, "PBE0-D3(BJ)": 10.89, "r²SCAN-D4": 10.78, "B2GP-PLYP-D3(BJ)": 10.75, "CCSD(T)": 10.77}], "agreement": {"margin": 0.05, "all methods": {"on_each_member's_sign": {"agree": 5, "disagree": 0}, "on_each_pair's_order": {"agree": 10, "disagree": 0}}, "PBE0-D3(BJ) against ωB97M-V": {"on_each_member's_sign": {"agree": 5, "disagree": 0}, "on_each_pair's_order": {"agree": 10, "disagree": 0}, "mean_difference": 0.14, "mean_absolute_difference_as_percent_of_the_mean_size": 1.2, "mean_absolute_difference_in_changes_between_members_as_percent_of_their_mean_size": 12.7}, "r²SCAN-D4 against ωB97M-V": {"on_each_member's_sign": {"agree": 5, "disagree": 0}, "on_each_pair's_order": {"agree": 10, "disagree": 0}, "mean_difference": 0.068, "mean_absolute_difference_as_percent_of_the_mean_size": 0.7, "mean_absolute_difference_in_changes_between_members_as_percent_of_their_mean_size": 21.4}, "B2GP-PLYP-D3(BJ) against ωB97M-V": {"on_each_member's_sign": {"agree": 5, "disagree": 0}, "on_each_pair's_order": {"agree": 10, "disagree": 0}, "mean_difference": -0.02, "mean_absolute_difference_as_percent_of_the_mean_size": 0.3, "mean_absolute_difference_in_changes_between_members_as_percent_of_their_mean_size": 8.0}, "CCSD(T) against ωB97M-V": {"on_each_member's_sign": {"agree": 5, "disagree": 0}, "on_each_pair's_order": {"agree": 10, "disagree": 0}, "mean_difference": 0.01, "mean_absolute_difference_as_percent_of_the_mean_size": 0.3, "mean_absolute_difference_in_changes_between_members_as_percent_of_their_mean_size": 10.1}}}, {"quantity": "the threshold at 0 K of dissociative attachment, with the electron on what remains, in eV", "methods_and_checks": ["A threshold is the least energy that an electron has to bring for the parts at rest, with no barrier or resonance calculated, and a negative one means that the step gives out energy. Single points in PySCF, in a triple-zeta basis with diffuse functions (quadruple zeta for CCSD(T)), on ωB97X-D3(BJ) structures, with a shared spin–orbit shift and, unless the value is vertical, zero-point energy. A member may never have been made. Each ion has the lowest form that any start reached. Other isomers weren't searched for, and may lie lower. Thresholds of attachment aren't checked against measurements."], "members": [{"member": "e⁻ + CHBr2 → CHBr⁻ + Br (X = H)", "ωB97M-V": 1.48, "PBE0-D3(BJ)": 1.69, "r²SCAN-D4": 1.63, "B2GP-PLYP-D3(BJ)": 1.56, "CCSD(T)": 1.47}, {"member": "e⁻ + CFBr2 → CFBr⁻ + Br (X = F)", "ωB97M-V": 0.54, "PBE0-D3(BJ)": 0.77, "r²SCAN-D4": 0.7, "B2GP-PLYP-D3(BJ)": 0.61, "CCSD(T)": 0.56}, {"member": "e⁻ + CClBr2 → CClBr⁻ + Br (X = Cl)", "ωB97M-V": 0.46, "PBE0-D3(BJ)": 0.63, "r²SCAN-D4": 0.52, "B2GP-PLYP-D3(BJ)": 0.51, "CCSD(T)": 0.42}, {"member": "e⁻ + CBr3 → CBr2⁻ + Br (X = Br)", "ωB97M-V": 0.35, "PBE0-D3(BJ)": 0.51, "r²SCAN-D4": 0.38, "B2GP-PLYP-D3(BJ)": 0.41, "CCSD(T)": 0.3}, {"member": "e⁻ + CBr2I → CBrI⁻ + Br (X = I)", "ωB97M-V": 0.29, "PBE0-D3(BJ)": 0.42, "r²SCAN-D4": 0.29, "B2GP-PLYP-D3(BJ)": 0.35, "CCSD(T)": 0.23}], "agreement": {"margin": 0.05, "all methods": {"on_each_member's_sign": {"agree": 5, "disagree": 0}, "on_each_pair's_order": {"agree": 10, "disagree": 0}}, "PBE0-D3(BJ) against ωB97M-V": {"on_each_member's_sign": {"agree": 5, "disagree": 0}, "on_each_pair's_order": {"agree": 10, "disagree": 0}, "mean_difference": 0.18, "mean_absolute_difference_as_percent_of_the_mean_size": 28.8, "mean_absolute_difference_in_changes_between_members_as_percent_of_their_mean_size": 9.7}, "r²SCAN-D4 against ωB97M-V": {"on_each_member's_sign": {"agree": 5, "disagree": 0}, "on_each_pair's_order": {"agree": 10, "disagree": 0}, "mean_difference": 0.08, "mean_absolute_difference_as_percent_of_the_mean_size": 12.8, "mean_absolute_difference_in_changes_between_members_as_percent_of_their_mean_size": 17.1}, "B2GP-PLYP-D3(BJ) against ωB97M-V": {"on_each_member's_sign": {"agree": 5, "disagree": 0}, "on_each_pair's_order": {"agree": 10, "disagree": 0}, "mean_difference": 0.064, "mean_absolute_difference_as_percent_of_the_mean_size": 10.3, "mean_absolute_difference_in_changes_between_members_as_percent_of_their_mean_size": 2.7}, "CCSD(T) against ωB97M-V": {"on_each_member's_sign": {"agree": 5, "disagree": 0}, "on_each_pair's_order": {"agree": 10, "disagree": 0}, "mean_difference": -0.028, "mean_absolute_difference_as_percent_of_the_mean_size": 5.8, "mean_absolute_difference_in_changes_between_members_as_percent_of_their_mean_size": 7.8}}}]}